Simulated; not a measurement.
{"title": "Cl* + H* → HCl(g), at two neighbouring top atoms (In–Cl and In–H) on otherwise H-covered InN(0001)", "sort": "recombinative desorption", "process": "epitaxy on InN from the vapour, or its doping, pretreatment or contamination", "equation": "Cl* + H* → HCl(g)", "surface": "H-covered InN(0001): the face that ends in In. Three top atoms in four bear H, except at the reacting site. The site is two neighbouring top atoms (In and In), of which the first bears Cl and the second H. In the equation, * marks a group on the surface.", "series": [{"series": "recombinative desorption, as the crystal changes (reaction: Cl* + H* → HCl(g); face: (0001); cover of the other sites: H; site: two neighbouring top atoms)", "what_changes": "the crystal", "here": "InN, at two neighbouring top atoms (In–Cl and In–H), with one top atom in four uncovered"}, {"series": "recombinative desorption, as the reaction changes (crystal: InN; face: (0001); cover of the other sites: H; site: two neighbouring top atoms)", "what_changes": "the reaction", "here": "Cl* + H* → HCl(g), at two neighbouring top atoms (In–Cl and In–H), with one top atom in four uncovered"}, {"series": "recombinative desorption, as the face changes (reaction: Cl* + H* → HCl(g); crystal: InN; cover of the other sites: H)", "what_changes": "the face", "here": "(0001), at two neighbouring top atoms (In–Cl and In–H), with one top atom in four uncovered"}], "method": {"slab": "The slab has 8 atomic layers, and was built at the bulk's r²SCAN+rVV10 lattice constants. Its lowest two layers are held, as is the underside's ending of H on three dangling bonds in four and BF₃ on the fourth. The top's reconstruction and cover were chosen, and weren't tested against others. For this record DFT relaxed all but the 45 held atoms of the slab's 126 (In₄₈B₃N₄₈H₁₇ClF₉), in a periodic cell of 12.25 by 12.25 Å at 120° (1.30 nm²) that is 27.5 Å high.", "dft": "Plane-wave PAW DFT in our DFT code, with a cutoff of 570 eV (around which the plane waves fade out), a 2×2 mesh of k-points shifted from Γ by 0.5 and 0.5 of a step, Gaussian smearing of 0.02 eV and a dipole correction. Each gas is one molecule in a box, at the same cutoff. Structures were converged on r²SCAN+rVV10's own forces, to 0.03 eV/Å unless a doubt says otherwise, by our optimiser, in which a learned potential only chooses the next point. Each energy is then a single point with a search for lower electronic states, magnetic ones included. The values in HSE06-D3(BJ), rev-vdW-DF2 and RPBE are such single points on r²SCAN+rVV10's structures, and not those methods' own minima or saddles. RPBE has no dispersion term, so can put a state that dispersion binds, as it does a large adsorbed molecule, far too high.", "search": "Paths were searched with the potential PET-MAD (PET-MAD-S 1.6, learned from r²SCAN without spin), with D3(BJ) added. From 1 choice of reacting atoms it relaxed 240 poses with the bonds half made, tried to climb from 1 of them to saddles, and drove the bonds from 78 other starts, and found 0 paths. A path, or another reaction altogether, may exist.", "zero_point_terms": "They are harmonic, from the vibrations of 9 atoms at and around the reacting bonds, with all the others held. Each is for r²SCAN+rVV10's own states, and needn't suit a method whose value is between others."}, "known_errors": ["This sort of step missed our check against measurements. Against 6 measured barriers to the desorption of H₂ from Si, Ge and diamond, and of HCl and HBr from Ge, with zero-point terms added and the lowest of our mechanisms for each, r²SCAN+rVV10 was off by 0.33 eV on average (15% of their mean size), and too high in 4. On the same structures the error was 0.34 eV (15%) in HSE06-D3(BJ), 0.43 eV (19%) in rev-vdW-DF2, 0.49 eV (21%) in RPBE. Of 8 differences over 0.3 eV between those cases, r²SCAN+rVV10 had the right sign in 8, and was off by 0.63 eV (39%) on average. Most of the references rest on desorption peaks with an assumed prefactor, and are uncertain by about 15%. The largest misses, on diamond, are each for one mechanism. ", "In 94 random steps of this kind, a second search with two to four times the tries found a path more than 0.1 eV lower, or one with no barrier, in 6, where barriers averaged 1.0 eV. Six slower ones hadn't ended, and neither search can find a mechanism that wasn't among its routes.", "On our structures, mostly of non-metals, VASP's single points repeated 133 of r²SCAN+rVV10's barriers to 0.008 eV on average (1% of their mean size), and 159 reaction energies to 0.012 eV (1%). A finer k-mesh moved such values by under 0.01 eV on average (under 1%), and by 0.17 eV at most.", "Energies are electronic ones, extrapolated to no smearing, with no zero-point, thermal or entropy terms and no spin–orbit coupling. They hold for this slab and coverage, and the slab's size wasn't varied for this case."], "reacting_bonds": {"where_the_product's_search_began": "the two groups join and leave", "bonds_to_form": ["Cl126–H125"], "bonds_to_break": ["In3–H125"], "bonds_free_to_break_or_stay": ["In6–Cl126"]}, "outcome": "No path for this step was found, so the barrier is unknown. One search ended thus: “The search with the potential found no path.” The product is the lowest that a separate search with the potential found, relaxed by DFT.", "values": [{"quantity": "barrier", "definition": "No path was found.", "eV": null}, {"quantity": "reaction energy", "definition": "The energy of the products apart less that of the surface before the step. It's negative where the step releases energy. The surface after is the lowest of 2 relaxed forms.", "eV": {"r²SCAN+rVV10": 2.08, "HSE06-D3(BJ)": 2.2, "rev-vdW-DF2": 1.67, "RPBE": 1.42}, "agreement": "The slab's 3 methods with dispersion agree on the sign, and span 0.53 eV, or 25% of r²SCAN+rVV10's value. RPBE, without dispersion, has the same sign as r²SCAN+rVV10.", "zero_point_term_to_add_eV": {"r²SCAN+rVV10": -0.03}}], "notes": ["HSE06-D3(BJ)'s values are less sure, since the program warned of the surface after the step (gap may close)."], "states": {"about": "All of these are r²SCAN+rVV10's, unless a key names another method. An atom's number is its place in the cell, and a bonded neighbour is any atom within about 1.3 times the sum of the covalent radii, which at a saddle can be a mere contact. Energies count from the surface before the step, with any arriving gas far away. Stiff vibrations are the harmonic ones above 1300 cm⁻¹, of the atoms around the reacting bonds alone. A slab's gap and edges are those of the whole thin slab at its k-points, surface states and underside included, so they aren't the material's own. Those points omit Γ, so they can overstate even the slab's gap, and serve only to compare states. Where a molecule has no bound empty level, its LUMO is a state of its box. The dipole is the whole cell's, and is positive where its positive end is on top.", "in_order": [{"state": "the surface before the step", "is": "a minimum", "energy_eV": 0.0, "lengths_Å": {"Cl126–H125": 3.65, "In3–H125": 1.72, "In6–Cl126": 2.37}, "stiff_vibrations_per_cm": [1801], "bonded_neighbours_Å": {"In3": "H125 1.72, N17 2.19, N13 2.20, N15 2.21", "In6": "N17 2.15, N16 2.17, N20 2.17, Cl126 2.37", "H125": "In3 1.72", "Cl126": "In6 2.37"}, "bader_charges_e": {"In3": 1.39, "In6": 1.57, "H125": -0.32, "Cl126": -0.64}, "gap_eV": {"r²SCAN+rVV10": 1.36, "HSE06-D3(BJ)": 1.98}, "band_edges_from_the_vacuum_eV": {"r²SCAN+rVV10": {"highest_filled": -6.94, "lowest_empty": -5.59}, "HSE06-D3(BJ)": {"highest_filled": -7.39, "lowest_empty": -5.41}}, "dipole_e_Å": 0.54}, {"state": "the surface after the step", "is": "a minimum", "bonded_neighbours_Å": {"In3": "N13 2.12, N15 2.12, N17 2.12", "In6": "N16 2.12, N20 2.12, N17 2.12"}, "bader_charges_e": {"In3": 1.34, "In6": 1.36}, "gap_eV": {"r²SCAN+rVV10": 0.42, "HSE06-D3(BJ)": 0.52}, "band_edges_from_the_vacuum_eV": {"r²SCAN+rVV10": {"highest_filled": -4.6, "lowest_empty": -4.18}, "HSE06-D3(BJ)": {"highest_filled": -4.48, "lowest_empty": -3.96}}, "dipole_e_Å": 1.25}, {"state": "the leaving gas", "is": "a molecule of HCl", "lengths_Å": {"Cl126–H125": 1.28}, "stiff_vibrations_per_cm": [2970], "bonded_neighbours_Å": {"H125": "Cl126 1.28", "Cl126": "H125 1.28"}, "bader_charges_e": {"H125": 0.29, "Cl126": -0.29}, "homo_lumo_gap_eV": {"r²SCAN+rVV10": 7.77, "HSE06-D3(BJ)": 8.29}}]}, "structures": {"about": "Positions in Å of the reacting groups and the atoms that hold them, with the vacuum along +z. The slab is periodic in its plane, so two bonded atoms may be printed a cell apart. The minima and saddles are r²SCAN+rVV10's.", "the surface before the step": "In3 1.02 1.79 17.43; In6 4.07 3.54 17.23; N13 2.01 0.01 16.57; N15 -1.01 1.73 16.56; N16 5.14 1.78 16.55; N17 2.01 3.54 16.57; N20 5.15 5.29 16.55; H125 0.94 1.74 19.15; Cl126 4.08 3.55 19.60", "the surface after the step": "In3 1.04 1.76 17.06; In6 4.08 3.52 17.04; N13 2.02 -0.05 16.58; N15 -1.03 1.73 16.59; N16 5.17 1.76 16.58; N17 2.01 3.59 16.58; N20 5.15 5.30 16.59"}, "run_times": ["relaxations with the learned potential PET-MAD and D3(BJ) (126 atoms): 34 s on 8 vCPUs (AMD EPYC).", "search for the step's paths with the learned potential PET-MAD and D3(BJ), 2 runs (126 atoms): 1,013 to 3,421 s each on 16 vCPUs (AMD EPYC, Intel Xeon).", "search for the lowest product with the learned potential PET-MAD and D3(BJ) (126 atoms): 83 s on 16 vCPUs (Intel Xeon).", "r²SCAN+rVV10 relaxation in our DFT code, with the learned potential PET-MAD choosing the steps, 3 runs (124 to 126 atoms): 81 to 133 s each on 16 vCPUs (AMD EPYC).", "r²SCAN+rVV10 single point in our DFT code, with a search for lower electronic states, 3 runs (124 to 126 atoms): 280 to 875 s each on 16 vCPUs (Intel Xeon, Intel Xeon 6975P-C).", "r²SCAN+rVV10 relaxation of a molecule in our DFT code, with the learned potential PET-MAD choosing the steps (2 atoms): 25 s on 8 vCPUs (Intel Xeon).", "r²SCAN+rVV10 single point of a molecule in our DFT code, with a search for lower electronic states (2 atoms): 31 s on 8 vCPUs (Intel Xeon).", "rev-vdW-DF2 single point of a molecule in our DFT code, with a search for lower electronic states (2 atoms): 23 s on 8 vCPUs (Intel Xeon).", "RPBE single point of a molecule in our DFT code, with a search for lower electronic states (2 atoms): 19 s on 8 vCPUs (Intel Xeon).", "HSE06-D3(BJ) single point of a molecule in our DFT code, with a search for lower electronic states (2 atoms): 24 s on 8 vCPUs (Intel Xeon).", "rev-vdW-DF2 single point in our DFT code, with a search for lower electronic states, 2 runs (124 to 126 atoms): 168 to 358 s each on 16 vCPUs (AMD EPYC, Intel Xeon 6975P-C).", "RPBE single point in our DFT code, with a search for lower electronic states, 2 runs (124 to 126 atoms): 144 to 236 s each on 16 vCPUs (AMD EPYC, Intel Xeon 6975P-C).", "HSE06-D3(BJ) single point in our DFT code, with a search for lower electronic states, 2 runs (124 to 126 atoms): 38 to 40 s each on one H100.", "r²SCAN+rVV10 force constants by finite differences in our DFT code, 2 runs (124 to 126 atoms): 1,492 to 1,764 s each on 16 vCPUs (AMD EPYC 9755, Intel Xeon 6975P-C).", "r²SCAN+rVV10 force constants by finite differences in our DFT code (2 atoms): 85 s on 8 vCPUs (Intel Xeon)."]}